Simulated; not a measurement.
{"formula": "BaHf(PO4)2", "space_group": "P-3m1", "property": "lattice thermal conductivity", "of": {"temperature_K": 300}, "method": {"name": "harmonic phonons by finite displacements in r²SCAN", "program": "Our DFT code for the forces and phonopy 4.13 for the interpolation, with our own scripts for the force constants and sums", "known_error": "In our tests of r²SCAN, 11 of 136 crystals with a measured structure had an imaginary mode, and in 7 crystals whose lowest mode was at 20i to 73i cm⁻¹, VASP's lay within 9 cm⁻¹ of it."}, "notes": ["The values leave out spin–orbit coupling.", "The remaining notes are on the crystal's structure and ground state.", "The gap in r²SCAN is typically 20 to 30% too narrow, by our tests."], "caution": "Some of these results are doubtful; see the notes after them.", "values": {"conductivity_W_per_m_K": null}, "structure": {"cell": {"a": 5.263, "c": 7.517}, "sites": [["Ba", "1a", 0, 0, 0], ["Hf", "1b", 0, 0, 0.5], ["P", "2d", "1/3", "2/3", 0.256], ["O", "2d", "1/3", "2/3", 0.0559], ["O", "6i", 0.1752, 0.8248, 0.3292]], "relaxed_in": "r²SCAN", "starting_structure": "a calculated one from the Materials Cloud three-dimensional crystals database, as copied in the data set Massive Atomic Diversity"}, "ground_state": {"method": "r²SCAN", "program": "our DFT code", "energy_above_hull_meV_per_atom": 8, "magnetic_order": "none"}, "notes_on_the_results": {"notes": ["No conductivity was calculated, since the Boltzmann equation needs every phonon to be real.", "There are imaginary modes at 4 of the 4 wavevectors that were calculated. The lowest calculated mode is 62i cm⁻¹ at Γ. It has 100% of its kinetic energy on O, and moves the atoms mostly perpendicular to c. O moves furthest. So the crystal would distort at 0 K, unless zero-point motion prevents it. Heat can make such a structure stable, which harmonic phonons can't show.", "The remaining notes are on the crystal's structure and ground state.", "The crystal lies 8 meV per atom above another structure of this formula, one from the Materials Project in space group C2/m."]}, "run_times": {"this_property": ["Our DFT code, r²SCAN single point, 13 runs (12 atoms, 72 k-points): 14 to 28 s each on 4 vCPUs (AMD EPYC), summing to 5.0 min.", "Our DFT code, r²SCAN single point, 29 runs (24 atoms, 36 k-points): 10 to 17 s each on 16 vCPUs (AMD EPYC), summing to 6.0 min.", "Our DFT code, r²SCAN DFPT permittivity and Born charges with their ground state (12 atoms, 75 k-points, further k-points of its own for the field's response): 8 s on 16 vCPUs (AMD EPYC).", "phonopy, phonon spectrum and thermal properties from given force constants (12 atoms): 7 s on 4 vCPUs (Intel Xeon).", "phonopy, phonon density of states from given force constants (12 atoms): 3 s on 4 vCPUs (Intel Xeon).", "Together these used 2.0 vCPU-hours."]}}